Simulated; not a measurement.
{"series": "A film of a wurtzite-type crystal (0001), 8 cation planes thick, at the polar bulk's lattice, between Al-ended RuAl(001) electrodes", "what_changes": "the film", "about": "These values are gathered from the members' own records, and the series may have further members that aren't given here. A pair of members is compared in the methods that have both. The methods disagree on it if two put it in opposite orders, each by more than any stated margin, and it's otherwise too close to tell if one is within that margin. Signs are counted likewise. A percentage is null where the mean size is within the margin. Agreement between methods doesn't show that they're right.", "quantities": [{"quantity": "the electron barrier at the top electrode, with the polarisation pointing towards it, with HSE06's band edges, in eV", "methods_and_checks": ["Each is a shorted, periodic stack at 0 K, relaxed in r²SCAN+rVV10 in VASP from one domain, with interfaces that the learned potential PET-MAD proposed. The other methods are single points on that structure. The electrodes are strained onto the film, by amounts and in cells that can differ between members. An alloy is one ordered arrangement. A stack with an electrode of pure Fe, Co or Ni has collinear spin, and any other has no spin, even if it's magnetic. A barrier is the distance from the Fermi level to the film's band edge, extrapolated to its outermost cations along the straight line of the electrostatic potential at its middle's atoms, whose slope is the field. In a polar (001) fluorite that line is fitted with a tail from each face, which falls to 31% a plane, so its field is the one that the middle would have without the faces' distortions. The values with HSE06's edges are r²SCAN+rVV10's, moved by HSE06's shift of the edge in the film's bulk, so for one bulk their changes are r²SCAN+rVV10's own. These ideal interfaces miss our marks against measured ones, which are rough, oxidised and full of defects. Our 52 barriers with HSE06's edges are a mean of 0.6 eV (28%) off, counting three that we couldn't calculate as wholly wrong, and their changes between electrodes 0.47 eV (94%), with 71% of signs right. In GaN the Fermi level always came out too near the valence band, by up to 1.2 eV. In our own tests, HSE06 in the whole stack differed from its edges alone by a mean of 0.15 eV, and by up to 0.7 (25%). An electrode twice as thick moved two stacks' barriers by up to 0.07 eV (3%), and Quantum ESPRESSO matched VASP's PBEsol barriers to a mean of 0.01 eV (under 1%). Faces of nearly the same energy can have very different barriers, and the search can miss a lower one. Between HfO₂, Hf₀.₅Zr₀.₅O₂ and ZrO₂ on one electrode, beyond the usual shift between those films, 30% of the barriers differed by over 0.25 eV (14% of their mean), and the worst by 2.5 eV, which can reverse the change on switching. So such a difference may come from the face that was found, and not from the film or electrode."]}, {"quantity": "the electron barrier at the top electrode, with the polarisation pointing towards it, in eV", "methods_and_checks": ["Each is a shorted, periodic stack at 0 K, relaxed in r²SCAN+rVV10 in VASP from one domain, with interfaces that the learned potential PET-MAD proposed. The other methods are single points on that structure. The electrodes are strained onto the film, by amounts and in cells that can differ between members. An alloy is one ordered arrangement. A stack with an electrode of pure Fe, Co or Ni has collinear spin, and any other has no spin, even if it's magnetic. A barrier is the distance from the Fermi level to the film's band edge, extrapolated to its outermost cations along the straight line of the electrostatic potential at its middle's atoms, whose slope is the field. In a polar (001) fluorite that line is fitted with a tail from each face, which falls to 31% a plane, so its field is the one that the middle would have without the faces' distortions. These ideal interfaces miss our marks against measured ones, which are rough, oxidised and full of defects. Our 52 barriers with HSE06's edges are a mean of 0.6 eV (28%) off, counting three that we couldn't calculate as wholly wrong, and their changes between electrodes 0.47 eV (94%), with 71% of signs right. In GaN the Fermi level always came out too near the valence band, by up to 1.2 eV. In our own tests, HSE06 in the whole stack differed from its edges alone by a mean of 0.15 eV, and by up to 0.7 (25%). An electrode twice as thick moved two stacks' barriers by up to 0.07 eV (3%), and Quantum ESPRESSO matched VASP's PBEsol barriers to a mean of 0.01 eV (under 1%). Faces of nearly the same energy can have very different barriers, and the search can miss a lower one. Between HfO₂, Hf₀.₅Zr₀.₅O₂ and ZrO₂ on one electrode, beyond the usual shift between those films, 30% of the barriers differed by over 0.25 eV (14% of their mean), and the worst by 2.5 eV, which can reverse the change on switching. So such a difference may come from the face that was found, and not from the film or electrode."]}, {"quantity": "the electron barrier at the top electrode, with the polarisation pointing away from it, with HSE06's band edges, in eV", "methods_and_checks": ["Each is a shorted, periodic stack at 0 K, relaxed in r²SCAN+rVV10 in VASP from one domain, with interfaces that the learned potential PET-MAD proposed. The other methods are single points on that structure. The electrodes are strained onto the film, by amounts and in cells that can differ between members. An alloy is one ordered arrangement. A stack with an electrode of pure Fe, Co or Ni has collinear spin, and any other has no spin, even if it's magnetic. A barrier is the distance from the Fermi level to the film's band edge, extrapolated to its outermost cations along the straight line of the electrostatic potential at its middle's atoms, whose slope is the field. In a polar (001) fluorite that line is fitted with a tail from each face, which falls to 31% a plane, so its field is the one that the middle would have without the faces' distortions. The values with HSE06's edges are r²SCAN+rVV10's, moved by HSE06's shift of the edge in the film's bulk, so for one bulk their changes are r²SCAN+rVV10's own. These ideal interfaces miss our marks against measured ones, which are rough, oxidised and full of defects. Our 52 barriers with HSE06's edges are a mean of 0.6 eV (28%) off, counting three that we couldn't calculate as wholly wrong, and their changes between electrodes 0.47 eV (94%), with 71% of signs right. In GaN the Fermi level always came out too near the valence band, by up to 1.2 eV. In our own tests, HSE06 in the whole stack differed from its edges alone by a mean of 0.15 eV, and by up to 0.7 (25%). An electrode twice as thick moved two stacks' barriers by up to 0.07 eV (3%), and Quantum ESPRESSO matched VASP's PBEsol barriers to a mean of 0.01 eV (under 1%). Faces of nearly the same energy can have very different barriers, and the search can miss a lower one. Between HfO₂, Hf₀.₅Zr₀.₅O₂ and ZrO₂ on one electrode, beyond the usual shift between those films, 30% of the barriers differed by over 0.25 eV (14% of their mean), and the worst by 2.5 eV, which can reverse the change on switching. So such a difference may come from the face that was found, and not from the film or electrode."], "members": [{"member": "Al₀.₆₇Sc₀.₃₃N", "note": "Its cell has 83 Å², with an electrode strained by up to 5%.", "HSE06's edges on r²SCAN+rVV10's line-up": 1.11}, {"member": "Ga₀.₆₇Sc₀.₃₃N", "note": "Its cell has 85 Å², with an electrode strained by up to 4%.", "HSE06's edges on r²SCAN+rVV10's line-up": 1.56}, {"member": "Zn₀.₆₇Mg₀.₃₃O", "note": "Its cell has 82 Å², with an electrode strained by up to 6%. The film is reconstructed at the face that the polarisation points towards, which can move a barrier by several tenths of an eV. It has doubts on the k-mesh. ", "HSE06's edges on r²SCAN+rVV10's line-up": 0.09}]}, {"quantity": "the electron barrier at the top electrode, with the polarisation pointing away from it, in eV", "methods_and_checks": ["Each is a shorted, periodic stack at 0 K, relaxed in r²SCAN+rVV10 in VASP from one domain, with interfaces that the learned potential PET-MAD proposed. The other methods are single points on that structure. The electrodes are strained onto the film, by amounts and in cells that can differ between members. An alloy is one ordered arrangement. A stack with an electrode of pure Fe, Co or Ni has collinear spin, and any other has no spin, even if it's magnetic. A barrier is the distance from the Fermi level to the film's band edge, extrapolated to its outermost cations along the straight line of the electrostatic potential at its middle's atoms, whose slope is the field. In a polar (001) fluorite that line is fitted with a tail from each face, which falls to 31% a plane, so its field is the one that the middle would have without the faces' distortions. These ideal interfaces miss our marks against measured ones, which are rough, oxidised and full of defects. Our 52 barriers with HSE06's edges are a mean of 0.6 eV (28%) off, counting three that we couldn't calculate as wholly wrong, and their changes between electrodes 0.47 eV (94%), with 71% of signs right. In GaN the Fermi level always came out too near the valence band, by up to 1.2 eV. In our own tests, HSE06 in the whole stack differed from its edges alone by a mean of 0.15 eV, and by up to 0.7 (25%). An electrode twice as thick moved two stacks' barriers by up to 0.07 eV (3%), and Quantum ESPRESSO matched VASP's PBEsol barriers to a mean of 0.01 eV (under 1%). Faces of nearly the same energy can have very different barriers, and the search can miss a lower one. Between HfO₂, Hf₀.₅Zr₀.₅O₂ and ZrO₂ on one electrode, beyond the usual shift between those films, 30% of the barriers differed by over 0.25 eV (14% of their mean), and the worst by 2.5 eV, which can reverse the change on switching. So such a difference may come from the face that was found, and not from the film or electrode."], "members": [{"member": "Al₀.₆₇Sc₀.₃₃N", "note": "Its cell has 83 Å², with an electrode strained by up to 5%.", "r²SCAN+rVV10": 0.78, "PBEsol": 0.54, "LDA": 0.48, "RPBE": 0.66, "TASK": 1.07}, {"member": "Ga₀.₆₇Sc₀.₃₃N", "note": "Its cell has 85 Å², with an electrode strained by up to 4%.", "r²SCAN+rVV10": 1.23, "PBEsol": 0.98, "LDA": 1.0, "RPBE": 1.1}, {"member": "Zn₀.₆₇Mg₀.₃₃O", "note": "Its cell has 82 Å², with an electrode strained by up to 6%. The film is reconstructed at the face that the polarisation points towards, which can move a barrier by several tenths of an eV. It has doubts on the k-mesh. ", "r²SCAN+rVV10": -0.3, "PBEsol": -0.39, "LDA": -0.4, "RPBE": -0.32}], "agreement": {"margin": 0.05, "all methods": {"on_each_member's_sign": {"agree": 3, "disagree": 0}, "on_each_pair's_order": {"agree": 3, "disagree": 0}}, "PBEsol against r²SCAN+rVV10": {"on_each_member's_sign": {"agree": 3, "disagree": 0}, "on_each_pair's_order": {"agree": 3, "disagree": 0}, "mean_difference": -0.193, "mean_absolute_difference_as_percent_of_the_mean_size": 25.1, "mean_absolute_difference_in_changes_between_members_as_percent_of_their_mean_size": 10.5}, "LDA against r²SCAN+rVV10": {"on_each_member's_sign": {"agree": 3, "disagree": 0}, "on_each_pair's_order": {"agree": 3, "disagree": 0}, "mean_difference": -0.21, "mean_absolute_difference_as_percent_of_the_mean_size": 27.3, "mean_absolute_difference_in_changes_between_members_as_percent_of_their_mean_size": 13.1}, "RPBE against r²SCAN+rVV10": {"on_each_member's_sign": {"agree": 3, "disagree": 0}, "on_each_pair's_order": {"agree": 3, "disagree": 0}, "mean_difference": -0.09, "mean_absolute_difference_as_percent_of_the_mean_size": 11.7, "mean_absolute_difference_in_changes_between_members_as_percent_of_their_mean_size": 7.2}}}, {"quantity": "the upward polarisation in the film's middle, as a share of the bulk's at the same strain, after relaxing from the upward state", "methods_and_checks": ["Each is a shorted, periodic stack at 0 K, relaxed in r²SCAN+rVV10 in VASP from one domain, with interfaces that the learned potential PET-MAD proposed. The other methods are single points on that structure. The electrodes are strained onto the film, by amounts and in cells that can differ between members. An alloy is one ordered arrangement. A stack with an electrode of pure Fe, Co or Ni has collinear spin, and any other has no spin, even if it's magnetic. The barriers' changes on switching also miss our mark. Eight are a mean of 0.7 eV (130%) from measured ones, which is worse than guessing no change. SrRuO₃'s screening length on BaTiO₃ is 2.1 and 3.4 times two measured ones. An electrode twice as thick moved two stacks' changes by 0.05 eV (14 and 10%). Faces of nearly the same energy can have very different barriers, and the search can miss a lower one. Between HfO₂, Hf₀.₅Zr₀.₅O₂ and ZrO₂ on one electrode, beyond the usual shift between those films, 30% of the barriers differed by over 0.25 eV (14% of their mean), and the worst by 2.5 eV, which can reverse the change on switching. So such a difference may come from the face that was found, and not from the film or electrode."], "members": [{"member": "Al₀.₆₇Sc₀.₃₃N", "note": "Its cell has 83 Å², with an electrode strained by up to 5%.", "r²SCAN+rVV10": 1.0}, {"member": "Ga₀.₆₇Sc₀.₃₃N", "note": "Its cell has 85 Å², with an electrode strained by up to 4%.", "r²SCAN+rVV10": 1.0}, {"member": "Zn₀.₆₇Mg₀.₃₃O", "note": "Its cell has 82 Å², with an electrode strained by up to 6%. The film is reconstructed at the face that the polarisation points towards, which can move a barrier by several tenths of an eV. It has doubts on the k-mesh. ", "r²SCAN+rVV10": 0.99}]}, {"quantity": "the top electrode's electron barrier with the polarisation pointing away from it, less that with it pointing towards it, in eV", "methods_and_checks": ["Each is a shorted, periodic stack at 0 K, relaxed in r²SCAN+rVV10 in VASP from one domain, with interfaces that the learned potential PET-MAD proposed. The other methods are single points on that structure. The electrodes are strained onto the film, by amounts and in cells that can differ between members. An alloy is one ordered arrangement. A stack with an electrode of pure Fe, Co or Ni has collinear spin, and any other has no spin, even if it's magnetic. A barrier is the distance from the Fermi level to the film's band edge, extrapolated to its outermost cations along the straight line of the electrostatic potential at its middle's atoms, whose slope is the field. In a polar (001) fluorite that line is fitted with a tail from each face, which falls to 31% a plane, so its field is the one that the middle would have without the faces' distortions. A cubic electrode on a perovskite starts from one registry in both polarities, and otherwise each polarity has its own lowest interfaces. A change in their bonding can outweigh the imperfect screening, and reverse the sign. The barriers' changes on switching also miss our mark. Eight are a mean of 0.7 eV (130%) from measured ones, which is worse than guessing no change. SrRuO₃'s screening length on BaTiO₃ is 2.1 and 3.4 times two measured ones. An electrode twice as thick moved two stacks' changes by 0.05 eV (14 and 10%). Faces of nearly the same energy can have very different barriers, and the search can miss a lower one. Between HfO₂, Hf₀.₅Zr₀.₅O₂ and ZrO₂ on one electrode, beyond the usual shift between those films, 30% of the barriers differed by over 0.25 eV (14% of their mean), and the worst by 2.5 eV, which can reverse the change on switching. So such a difference may come from the face that was found, and not from the film or electrode."], "members": [{"member": "Al₀.₆₇Sc₀.₃₃N", "note": "Its cell has 83 Å², with an electrode strained by up to 5%.", "r²SCAN+rVV10": -0.04, "PBEsol": -0.07, "LDA": -0.08, "RPBE": -0.05, "TASK": -0.05}, {"member": "Ga₀.₆₇Sc₀.₃₃N", "note": "Its cell has 85 Å², with an electrode strained by up to 4%.", "r²SCAN+rVV10": 0.21, "PBEsol": 0.19, "LDA": 0.16, "RPBE": 0.21}, {"member": "Zn₀.₆₇Mg₀.₃₃O", "note": "Its cell has 82 Å², with an electrode strained by up to 6%. The film is reconstructed at the face that the polarisation points towards, which can move a barrier by several tenths of an eV. It has doubts on the k-mesh. ", "r²SCAN+rVV10": 0.33, "PBEsol": 0.31, "LDA": 0.29, "RPBE": 0.33}], "agreement": {"margin": 0.05, "all methods": {"on_each_member's_sign": {"agree": 2, "disagree": 0, "too_close_to_tell": 1}, "on_each_pair's_order": {"agree": 3, "disagree": 0}}, "PBEsol against r²SCAN+rVV10": {"on_each_member's_sign": {"agree": 2, "disagree": 0, "too_close_to_tell": 1}, "on_each_pair's_order": {"agree": 3, "disagree": 0}, "mean_difference": -0.0233, "mean_absolute_difference_as_percent_of_the_mean_size": 12.1, "mean_absolute_difference_in_changes_between_members_as_percent_of_their_mean_size": 2.7}, "LDA against r²SCAN+rVV10": {"on_each_member's_sign": {"agree": 2, "disagree": 0, "too_close_to_tell": 1}, "on_each_pair's_order": {"agree": 3, "disagree": 0}, "mean_difference": -0.0433, "mean_absolute_difference_as_percent_of_the_mean_size": 22.4, "mean_absolute_difference_in_changes_between_members_as_percent_of_their_mean_size": 2.7}, "RPBE against r²SCAN+rVV10": {"on_each_member's_sign": {"agree": 2, "disagree": 0, "too_close_to_tell": 1}, "on_each_pair's_order": {"agree": 3, "disagree": 0}, "mean_difference": -0.00333, "mean_absolute_difference_as_percent_of_the_mean_size": 1.7, "mean_absolute_difference_in_changes_between_members_as_percent_of_their_mean_size": 2.7}}}, {"quantity": "the top electrode's effective screening length, in Å", "methods_and_checks": ["Each is a shorted, periodic stack at 0 K, relaxed in r²SCAN+rVV10 in VASP from one domain, with interfaces that the learned potential PET-MAD proposed. The other methods are single points on that structure. The electrodes are strained onto the film, by amounts and in cells that can differ between members. An alloy is one ordered arrangement. A stack with an electrode of pure Fe, Co or Ni has collinear spin, and any other has no spin, even if it's magnetic. A barrier is the distance from the Fermi level to the film's band edge, extrapolated to its outermost cations along the straight line of the electrostatic potential at its middle's atoms, whose slope is the field. In a polar (001) fluorite that line is fitted with a tail from each face, which falls to 31% a plane, so its field is the one that the middle would have without the faces' distortions. The effective screening length is ε₀ times the barrier's change on switching, over the displacement field's. A cubic electrode on a perovskite starts from one registry in both polarities, and otherwise each polarity has its own lowest interfaces. A change in their bonding can outweigh the imperfect screening, and reverse the sign. The barriers' changes on switching also miss our mark. Eight are a mean of 0.7 eV (130%) from measured ones, which is worse than guessing no change. SrRuO₃'s screening length on BaTiO₃ is 2.1 and 3.4 times two measured ones. An electrode twice as thick moved two stacks' changes by 0.05 eV (14 and 10%). Faces of nearly the same energy can have very different barriers, and the search can miss a lower one. Between HfO₂, Hf₀.₅Zr₀.₅O₂ and ZrO₂ on one electrode, beyond the usual shift between those films, 30% of the barriers differed by over 0.25 eV (14% of their mean), and the worst by 2.5 eV, which can reverse the change on switching. So such a difference may come from the face that was found, and not from the film or electrode."], "members": [{"member": "Al₀.₆₇Sc₀.₃₃N", "note": "Its cell has 83 Å², with an electrode strained by up to 5%.", "r²SCAN+rVV10": -0.002}, {"member": "Ga₀.₆₇Sc₀.₃₃N", "note": "Its cell has 85 Å², with an electrode strained by up to 4%.", "r²SCAN+rVV10": 0.008}, {"member": "Zn₀.₆₇Mg₀.₃₃O", "note": "Its cell has 82 Å², with an electrode strained by up to 6%. The film is reconstructed at the face that the polarisation points towards, which can move a barrier by several tenths of an eV. It has doubts on the k-mesh. ", "r²SCAN+rVV10": 0.018}]}, {"quantity": "the field along the polarisation, in MV/cm", "methods_and_checks": ["Each is a shorted, periodic stack at 0 K, relaxed in r²SCAN+rVV10 in VASP from one domain, with interfaces that the learned potential PET-MAD proposed. The other methods are single points on that structure. The electrodes are strained onto the film, by amounts and in cells that can differ between members. An alloy is one ordered arrangement. A stack with an electrode of pure Fe, Co or Ni has collinear spin, and any other has no spin, even if it's magnetic. A barrier is the distance from the Fermi level to the film's band edge, extrapolated to its outermost cations along the straight line of the electrostatic potential at its middle's atoms, whose slope is the field. In a polar (001) fluorite that line is fitted with a tail from each face, which falls to 31% a plane, so its field is the one that the middle would have without the faces' distortions. A cubic electrode on a perovskite starts from one registry in both polarities, and otherwise each polarity has its own lowest interfaces. A change in their bonding can outweigh the imperfect screening, and reverse the sign. The barriers' changes on switching also miss our mark. Eight are a mean of 0.7 eV (130%) from measured ones, which is worse than guessing no change. SrRuO₃'s screening length on BaTiO₃ is 2.1 and 3.4 times two measured ones. An electrode twice as thick moved two stacks' changes by 0.05 eV (14 and 10%). Faces of nearly the same energy can have very different barriers, and the search can miss a lower one. Between HfO₂, Hf₀.₅Zr₀.₅O₂ and ZrO₂ on one electrode, beyond the usual shift between those films, 30% of the barriers differed by over 0.25 eV (14% of their mean), and the worst by 2.5 eV, which can reverse the change on switching. So such a difference may come from the face that was found, and not from the film or electrode."], "members": [{"member": "Al₀.₆₇Sc₀.₃₃N", "note": "Its cell has 83 Å², with an electrode strained by up to 5%.", "r²SCAN+rVV10": 0.23, "PBEsol": 0.38, "LDA": 0.45, "RPBE": 0.32, "TASK": 0.29}, {"member": "Ga₀.₆₇Sc₀.₃₃N", "note": "Its cell has 85 Å², with an electrode strained by up to 4%.", "r²SCAN+rVV10": -1.17, "PBEsol": -1.05, "LDA": -0.9, "RPBE": -1.16}, {"member": "Zn₀.₆₇Mg₀.₃₃O", "note": "Its cell has 82 Å², with an electrode strained by up to 6%. The film is reconstructed at the face that the polarisation points towards, which can move a barrier by several tenths of an eV. It has doubts on the k-mesh. ", "r²SCAN+rVV10": -1.78, "PBEsol": -1.68, "LDA": -1.57, "RPBE": -1.8}], "agreement": {"margin": 0.3, "all methods": {"on_each_member's_sign": {"agree": 2, "disagree": 0, "too_close_to_tell": 1}, "on_each_pair's_order": {"agree": 3, "disagree": 0}}, "PBEsol against r²SCAN+rVV10": {"on_each_member's_sign": {"agree": 2, "disagree": 0, "too_close_to_tell": 1}, "on_each_pair's_order": {"agree": 3, "disagree": 0}, "mean_difference": 0.123, "mean_absolute_difference_as_percent_of_the_mean_size": 11.6, "mean_absolute_difference_in_changes_between_members_as_percent_of_their_mean_size": 2.5}, "LDA against r²SCAN+rVV10": {"on_each_member's_sign": {"agree": 2, "disagree": 0, "too_close_to_tell": 1}, "on_each_pair's_order": {"agree": 3, "disagree": 0}, "mean_difference": 0.233, "mean_absolute_difference_as_percent_of_the_mean_size": 22.0, "mean_absolute_difference_in_changes_between_members_as_percent_of_their_mean_size": 3.0}, "RPBE against r²SCAN+rVV10": {"on_each_member's_sign": {"agree": 2, "disagree": 0, "too_close_to_tell": 1}, "on_each_pair's_order": {"agree": 3, "disagree": 0}, "mean_difference": 0.0267, "mean_absolute_difference_as_percent_of_the_mean_size": 3.8, "mean_absolute_difference_in_changes_between_members_as_percent_of_their_mean_size": 5.5}}}]}